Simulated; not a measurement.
{"formula": "YRh5Si2", "space_group": "Immm", "property": "plasma frequency and Fermi velocity", "method": {"name": "r²SCAN", "program": "The DFT code and BoltzTraP2 26.3.1", "known_error": "In our tests on 28 metals, its plasma frequencies missed the measured ones by 13% in the median and were mostly too high, most of all in the magnets Fe and FeSn, at 1.7 and 2.6 times the measured."}, "notes": ["BoltzTraP2 interpolated the bands from 677 irreducible k-points. The sums over the Fermi surface are at 300 K, without spin–orbit coupling. The plasma frequency is Drude's, unscreened. All electrons are taken to have one mean free path λ, which isn't calculated. Correlations that make electrons heavier are left out."], "values": {"plasma_frequency_eV": 4.22, "rms_fermi_velocity_1e5_m_per_s": 4.39, "resistivity_times_mean_free_path_1e-16_ohm_m2": 12.8, "lowest_plasma_frequency_eV": 3.66, "highest_plasma_frequency_eV": 4.49, "resistivity_times_mean_free_path_along_best_axis_1e-16_ohm_m2": 11.4, "resistivity_times_mean_free_path_along_worst_axis_1e-16_ohm_m2": 15.8}, "structure": {"cell": {"a": 3.824, "b": 6.658, "c": 9.75}, "sites": [["Y", "2a", 0, 0, 0], ["Rh", "2d", 0.5, 0, 0.5], ["Rh", "8l", 0, 0.2017, 0.3542], ["Si", "4j", 0.5, 0, 0.2634]], "relaxed_in": "r²SCAN", "starting_structure": "a calculated one from the Alexandria database"}, "ground_state": {"method": "r²SCAN", "program": "dft", "energy_above_hull_meV_per_atom": 63, "magnetic_order": "none"}, "notes_on_the_results": {"notes": ["The plasma frequency is 4.49 eV along a, 4.46 along b and 3.66 along c, with a root mean square of 4.22. On their own k-mesh, these sums have 0.55 states per eV and atom at the Fermi level.", "The resistivity times λ is 11.4 × 10⁻¹⁶ Ω m² along a, 11.9 along b and 15.8 along c, with a harmonic mean of 12.8."]}, "run_times": {"this_property": ["r²SCAN single point with band energies (8 atoms, 320 k-points, bands at 102 k-points): 17 s on 4 vCPUs (AMD EPYC).", "r²SCAN single point with band energies, 4 runs (8 atoms, 320 k-points): from 7 s (bands at 283 k-points) to 16 s (bands at 677 k-points) on 16 vCPUs (AMD EPYC), summing to 49 s.", "BoltzTraP2, band interpolation and Boltzmann transport, 3 runs (8 atoms, 6 bands): from 4 s (102 irreducible k-points) to 9 s (677 irreducible k-points) on 4 vCPUs (AMD EPYC), summing to 19 s.", "Together these used 15 vCPU-minutes."]}}